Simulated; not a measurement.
{"material": "amorphous Y₀.₇Ga₀.₃O₁.₅ on InAs", "family": "amorphous insulators on silicon, germanium and other cubic channels", "design": {"channel": "InAs", "host": "Y", "guest": "Ga", "share": 0.3, "nitrogen": 0}, "what": "one periodic stack of amorphous Y₀.₇Ga₀.₃O₁.₅ and InAs(001), with two interfaces", "formula": "Ga18In48Y42As40O102", "method": "A stack is periodic, with two abrupt interfaces on InAs(001), and has no native oxide, interlayer, hydrogen or fixed charge. Both of the channel's faces end in In. The insulator has just enough extra anions to take the electrons of the faces' cut bonds. The insulator was melted and quenched between the faces by the learned potential PET-MAD, with every mass set to 25 u, under restraints that keep the channel whole, its back bonds free of anions, the anions apart and the film unpolarised. Then r²SCAN relaxed it for up to about eight steps at one k-point, with the channel's inner planes held, and lined up the two sides by the potentials at their atoms. The insulator's edges are medians over 6 cells of the glass alone, which PET-MAD quenched and r²SCAN relaxed. They are from PBE0 with 1/ε∞ of exact exchange, in one snapshot of PET-MAD's zero-point and 300 K vibrations. The channel's edges are HSE06's at r²SCAN's lattice, with the valence edge raised as spin–orbit coupling raises r²SCAN's. The code is our DFT code, but for the channel's lattice and spin–orbit shift and the glass's ε∞, which are VASP's.", "check_against_measurements": {"summary": "This method failed its check, against internal photoemission from one group on 12 channels and photoemission from seven groups on silicon. Between channels, a change in the insulator's conduction edge over the channel's valence edge was 0.68 eV off (root mean square), where 0.5 was allowed and predicting no change gives 0.70. A change of insulator was 0.69 eV off for electrons, against 0.64, and 0.87 for holes, against 0.92. Without silica, both were about twice as far off as predicting no change. Against internal photoemission, the conduction edges of insulators other than silica lay 0.5 eV too low on silicon, on average, and 0.5 eV too high on germanium. Barriers for holes were 0.7 eV too high on average, and Al₂O₃'s and HfO₂'s on silicon 0.9 to 2.3 eV too high. Nine of the alloy channels weren't compared, SiGe among them. The channel's gap, which the barrier for electrons subtracts, is unchecked, as are the density, the permittivity and the bonds.", "properties": {}}, "caveats": ["The potential feels no long-range field, and it sets where the ions near the interface end up, and so the interface's dipole. Melting eight pairs again in r²SCAN moved their mean barriers by up to 0.7 eV, and the standard errors leave that out.", "A stack has a gap if r²SCAN gives it over 0.3 eV at its one k-point. The others are averaged in, and the mean is unsound if they are the majority.", "By our own rule, a cell is partly crystallised if its cations' strongest Bragg peak is over half a perfect crystal's. Glassy ones have 0.15 to 0.4 of it, and some lie between.", "The hybrid's gaps of these glasses can miss those of real films by about 2 eV either way. Silica's is 9.9 eV against a measured 8.9 (Afanas'ev and Stesmans, 2000)."], "this_stack": {"electron_barrier_ev": 2.695, "hole_barrier_ev": 2.602, "r2scan_gap_at_one_k_point_ev": 1.257}, "mean_of_all_stacks": {"electron_barrier_ev": 2.841, "hole_barrier_ev": 2.455, "percent_with_a_gap": 100.0}, "partly_crystallised": false, "strongest_bragg_peak_of_the_cations": 0.144, "mean_atom_of_the_channel_faces": {"bonds_to_insulator_anions": 2.5, "bonds_to_insulator_cations": 0.25, "bonds_along_the_face": 0.0, "share_with_under_four_bonds": 0.0}, "largest_force_left_ev_angstrom": 0.096, "quench_ps": 13.8, "structure_from_learned_potential": {"lattice_angstrom": [[12.219, 0.0, 0.0], [0.0, 12.219, 0.0], [0.0, 0.0, 32.687]], "sites_fractional": [["In", 0.0443, 0.0288, 0.4798], ["In", 0.2587, 0.2496, 0.462], ["In", 0.0269, 0.5207, 0.4828], ["In", 0.2606, 0.7593, 0.4586], ["In", 0.484, 0.9868, 0.476], ["In", 0.7622, 0.2301, 0.4774], ["In", 0.4889, 0.4785, 0.4626], ["In", 0.7756, 0.7599, 0.4591], ["As", 0.1227, 0.3853, 0.4258], ["As", 0.3863, 0.1178, 0.4219], ["As", 0.1216, 0.8884, 0.4221], ["As", 0.3783, 0.6188, 0.4173], ["As", 0.6367, 0.3646, 0.423], ["As", 0.8911, 0.125, 0.425], ["As", 0.6304, 0.8867, 0.4226], ["As", 0.89, 0.6124, 0.4218], ["In", 0.9993, 0.254, 0.3756], ["In", 0.2514, 0.0017, 0.3735], ["In", 0.0004, 0.7519, 0.3746], ["In", 0.2468, 0.4981, 0.3731], ["In", 0.5072, 0.2532, 0.3739], ["In", 0.7594, 0.0097, 0.375], ["In", 0.5073, 0.7546, 0.3744], ["In", 0.7505, 0.4991, 0.3745], ["As", 0.125, 0.125, 0.3271], ["As", 0.375, 0.375, 0.3271], ["As", 0.125, 0.625, 0.3271], ["As", 0.375, 0.875, 0.3271], ["As", 0.625, 0.125, 0.3271], ["As", 0.875, 0.375, 0.3271], ["As", 0.625, 0.625, 0.3271], ["As", 0.875, 0.875, 0.3271], ["In", 0.0, 0.0, 0.2804], ["In", 0.25, 0.25, 0.2804], ["In", 0.0, 0.5, 0.2804], ["In", 0.25, 0.75, 0.2804], ["In", 0.5, 0.0, 0.2804], ["In", 0.75, 0.25, 0.2804], ["In", 0.5, 0.5, 0.2804], ["In", 0.75, 0.75, 0.2804], ["As", 0.125, 0.375, 0.2336], ["As", 0.375, 0.125, 0.2336], ["As", 0.125, 0.875, 0.2336], ["As", 0.375, 0.625, 0.2336], ["As", 0.625, 0.375, 0.2336], ["As", 0.875, 0.125, 0.2336], ["As", 0.625, 0.875, 0.2336], ["As", 0.875, 0.625, 0.2336], ["In", 0.0, 0.25, 0.1869], ["In", 0.25, 0.0, 0.1869], ["In", 0.0, 0.75, 0.1869], ["In", 0.25, 0.5, 0.1869], ["In", 0.5, 0.25, 0.1869], ["In", 0.75, 0.0, 0.1869], ["In", 0.5, 0.75, 0.1869], ["In", 0.75, 0.5, 0.1869], ["As", 0.125, 0.125, 0.1402], ["As", 0.375, 0.375, 0.1402], ["As", 0.125, 0.625, 0.1402], ["As", 0.375, 0.875, 0.1402], ["As", 0.625, 0.125, 0.1402], ["As", 0.875, 0.375, 0.1402], ["As", 0.625, 0.625, 0.1402], ["As", 0.875, 0.875, 0.1402], ["In", 0.0041, 0.0029, 0.0908], ["In", 0.245, 0.2509, 0.094], ["In", 0.0023, 0.5013, 0.0939], ["In", 0.2487, 0.7557, 0.0905], ["In", 0.4998, 0.9969, 0.0928], ["In", 0.748, 0.2564, 0.0915], ["In", 0.505, 0.4962, 0.0935], ["In", 0.7487, 0.7533, 0.0936], ["As", 0.1153, 0.3689, 0.0459], ["As", 0.3794, 0.1327, 0.0479], ["As", 0.139, 0.8957, 0.0402], ["As", 0.3809, 0.6231, 0.0458], ["As", 0.6488, 0.4039, 0.0444], ["As", 0.8804, 0.1353, 0.0428], ["As", 0.6256, 0.8737, 0.043], ["As", 0.8966, 0.6494, 0.0493], ["In", 0.9713, 0.2813, 0.9904], ["In", 0.2764, 0.0257, 0.9895], ["In", 0.0093, 0.769, 0.9933], ["In", 0.2751, 0.4637, 0.0072], ["In", 0.5199, 0.262, 0.0109], ["In", 0.7375, 0.025, 0.0004], ["In", 0.536, 0.7151, 0.9978], ["In", 0.798, 0.5454, 0.9911], ["O", 0.4544, 0.9534, 0.7434], ["O", 0.4471, 0.4576, 0.8913], ["O", 0.4945, 0.5785, 0.5155], ["O", 0.9574, 0.9119, 0.604], ["O", 0.5389, 0.6822, 0.5909], ["O", 0.6878, 0.4414, 0.7515], ["Y", 0.1832, 0.7467, 0.8293], ["O", 0.1828, 0.1099, 0.7054], ["O", 0.3158, 0.0937, 0.8559], ["O", 0.8978, 0.7921, 0.5053], ["O", 0.0542, 0.6982, 0.7859], ["Ga", 0.0179, 0.011, 0.8243], ["Ga", 0.6179, 0.6551, 0.8008], ["O", 0.2714, 0.2877, 0.896], ["O", 0.8904, 0.2756, 0.5245], ["Ga", 0.9866, 0.6132, 0.9026], ["Y", 0.4043, 0.5053, 0.8123], ["Ga", 0.1239, 0.5906, 0.5758], ["Y", 0.5724, 0.3251, 0.8793], ["Y", 0.3794, 0.9324, 0.8621], ["Y", 0.0465, 0.815, 0.73], ["O", 0.789, 0.0995, 0.5837], ["Ga", 0.8026, 0.3987, 0.5462], ["Y", 0.2722, 0.6738, 0.9299], ["O", 0.3907, 0.8353, 0.4879], ["Y", 0.738, 0.2271, 0.6333], ["O", 0.852, 0.3603, 0.601], ["Ga", 0.8632, 0.5157, 0.8367], ["O", 0.8568, 0.7324, 0.7405], ["Y", 0.1038, 0.9065, 0.9128], ["Ga", 0.4569, 0.2793, 0.7686], ["O", 0.852, 0.2324, 0.7546], ["Y", 0.5745, 0.5964, 0.9071], ["O", 0.5249, 0.3299, 0.8161], ["O", 0.5548, 0.9692, 0.8664], ["O", 0.6399, 0.3794, 0.6587], ["O", 0.6792, 0.4453, 0.9076], ["Ga", 0.0434, 0.7778, 0.5169], ["O", 0.6111, 0.1347, 0.9853], ["O", 0.2554, 0.4905, 0.9422], ["Y", 0.8249, 0.6617, 0.5521], ["O", 0.969, 0.9451, 0.6898], ["O", 0.084, 0.69, 0.6859], ["O", 0.8868, 0.6618, 0.8648], ["O", 0.176, 0.4727, 0.7065], ["O", 0.7056, 0.5204, 0.5728], ["O", 0.082, 0.5107, 0.6236], ["Y", 0.8342, 0.5409, 0.7432], ["Y", 0.703, 0.2933, 0.7815], ["O", 0.6823, 0.3483, 0.5175], ["O", 0.0513, 0.8632, 0.8481], ["O", 0.9043, 0.0365, 0.5167], ["O", 0.646, 0.1186, 0.5037], ["Ga", 0.3659, 0.3764, 0.9272], ["Y", 0.8266, 0.3439, 0.9079], ["O", 0.3571, 0.7319, 0.681], ["O", 0.1124, 0.9091, 0.5304], ["O", 0.9107, 0.189, 0.9301], ["O", 0.3899, 0.0158, 0.9356], ["Y", 0.1393, 0.5066, 0.7746], ["O", 0.7636, 0.8145, 0.6583], ["O", 0.2361, 0.4355, 0.8295], ["O", 0.1646, 0.8004, 0.6177], ["O", 0.4026, 0.217, 0.678], ["O", 0.3846, 0.3525, 0.4938], ["O", 0.5315, 0.6053, 0.8417], ["O", 0.7647, 0.6138, 0.804], ["O", 0.3094, 0.8678, 0.804], ["O", 0.6678, 0.9121, 0.595], ["Ga", 0.5578, 0.5423, 0.5668], ["O", 0.6413, 0.08, 0.654], ["Y", 0.8118, 0.9753, 0.6381], ["Y", 0.1387, 0.421, 0.8923], ["O", 0.4481, 0.6854, 0.9446], ["Y", 0.2397, 0.2781, 0.7123], ["Y", 0.0514, 0.3476, 0.5892], ["O", 0.6816, 0.6562, 0.9658], ["O", 0.1285, 0.3187, 0.7695], ["O", 0.8868, 0.5133, 0.5223], ["O", 0.7045, 0.5992, 0.6928], ["O", 0.6506, 0.7512, 0.8887], ["O", 0.3962, 0.3586, 0.9821], ["Y", 0.5793, 0.8031, 0.6399], ["Y", 0.9854, 0.7464, 0.6359], ["O", 0.9585, 0.4786, 0.7918], ["O", 0.4082, 0.4132, 0.7511], ["O", 0.6969, 0.1915, 0.8912], ["O", 0.8704, 0.1321, 0.6684], ["Ga", 0.9108, 0.1474, 0.5548], ["O", 0.2329, 0.31, 0.5781], ["O", 0.8067, 0.3679, 0.8354], ["O", 0.8542, 0.6435, 0.6157], ["Ga", 0.7403, 0.7448, 0.706], ["O", 0.804, 0.8923, 0.8596], ["Y", 0.3754, 0.7624, 0.748], ["Y", 0.2786, 0.8864, 0.6582], ["Y", 0.2319, 0.1385, 0.5632], ["O", 0.4495, 0.9358, 0.6393], ["O", 0.7289, 0.9699, 0.9385], ["O", 0.0709, 0.2667, 0.86], ["Y", 0.0528, 0.1095, 0.6579], ["O", 0.574, 0.2137, 0.7447], ["Ga", 0.0614, 0.1821, 0.9108], ["Y", 0.3068, 0.4464, 0.547], ["O", 0.152, 0.7659, 0.9588], ["O", 0.2831, 0.6324, 0.7862], ["O", 0.0235, 0.0494, 0.884], ["O", 0.4724, 0.4175, 0.5737], ["O", 0.0356, 0.1673, 0.586], ["Ga", 0.3231, 0.1444, 0.9097], ["O", 0.4064, 0.1297, 0.5535], ["O", 0.1164, 0.4729, 0.5381], ["O", 0.6267, 0.814, 0.7998], ["Y", 0.8362, 0.065, 0.887], ["Y", 0.7786, 0.5013, 0.6402], ["Ga", 0.1018, 0.9143, 0.5876], ["Y", 0.5169, 0.7627, 0.5293], ["Y", 0.9682, 0.2788, 0.8017], ["Y", 0.5216, 0.0923, 0.7015], ["O", 0.1317, 0.0878, 0.8003], ["Y", 0.7324, 0.9682, 0.5338], ["O", 0.3331, 0.1933, 0.7683], ["O", 0.4635, 0.2236, 0.9171], ["O", 0.5803, 0.2232, 0.5953], ["O", 0.2622, 0.8158, 0.8872], ["O", 0.1855, 0.0862, 0.9367], ["O", 0.131, 0.6183, 0.8846], ["O", 0.2229, 0.8749, 0.7237], ["O", 0.9579, 0.93, 0.7778], ["Y", 0.2273, 0.2391, 0.8247], ["Y", 0.2638, 0.5914, 0.6587], ["O", 0.5445, 0.9433, 0.5331], ["Y", 0.5319, 0.0443, 0.5948], ["O", 0.912, 0.4721, 0.688], ["O", 0.1868, 0.021, 0.6146], ["Y", 0.8648, 0.0556, 0.7395], ["O", 0.0861, 0.3067, 0.9437], ["O", 0.4132, 0.4877, 0.6651], ["Y", 0.5489, 0.5003, 0.7133], ["Ga", 0.6547, 0.8655, 0.8535], ["O", 0.2701, 0.5872, 0.588], ["Y", 0.5319, 0.2569, 0.5327], ["O", 0.5109, 0.6265, 0.761], ["O", 0.6977, 0.0046, 0.7415], ["O", 0.9501, 0.8733, 0.9452], ["O", 0.9186, 0.6497, 0.9509], ["Y", 0.7972, 0.7895, 0.9244], ["Y", 0.2601, 0.021, 0.761], ["Ga", 0.5974, 0.9019, 0.7534], ["O", 0.5968, 0.7981, 0.7119], ["O", 0.8954, 0.1108, 0.8228], ["O", 0.6915, 0.7601, 0.5169], ["O", 0.0207, 0.6957, 0.5657], ["Ga", 0.0525, 0.4426, 0.6752], ["O", 0.165, 0.1429, 0.5], ["O", 0.1285, 0.6736, 0.4906], ["Y", 0.4756, 0.3376, 0.6359], ["Y", 0.573, 0.0754, 0.9244], ["Y", 0.8972, 0.7788, 0.8117], ["O", 0.8571, 0.3981, 0.971], ["O", 0.9548, 0.4683, 0.8856], ["O", 0.088, 0.2981, 0.6591]]}, "structure_after_r2scan": {"lattice_angstrom": [[12.219, 0.0, 0.0], [0.0, 12.219, 0.0], [0.0, 0.0, 32.687]], "sites_fractional": [["In", 0.0353, 0.0237, 0.4769], ["In", 0.2529, 0.2389, 0.4596], ["In", 0.0192, 0.5112, 0.4834], ["In", 0.2438, 0.7566, 0.4623], ["In", 0.4579, 0.9904, 0.4891], ["In", 0.751, 0.2127, 0.4775], ["In", 0.4765, 0.4678, 0.4621], ["In", 0.7579, 0.7471, 0.4572], ["As", 0.1191, 0.3807, 0.426], ["As", 0.3876, 0.1084, 0.4229], ["As", 0.1167, 0.8851, 0.4208], ["As", 0.371, 0.6206, 0.4199], ["As", 0.6324, 0.3617, 0.4237], ["As", 0.8835, 0.1201, 0.4235], ["As", 0.62, 0.8884, 0.4261], ["As", 0.8869, 0.608, 0.4219], ["In", 0.9962, 0.2514, 0.3759], ["In", 0.2511, 0.0003, 0.3741], ["In", 0.9957, 0.7471, 0.3747], ["In", 0.2448, 0.4965, 0.374], ["In", 0.5034, 0.2495, 0.3747], ["In", 0.7511, 0.0006, 0.3758], ["In", 0.5065, 0.7545, 0.3762], ["In", 0.7468, 0.4961, 0.3749], ["As", 0.125, 0.125, 0.3271], ["As", 0.375, 0.375, 0.3271], ["As", 0.125, 0.625, 0.3271], ["As", 0.375, 0.875, 0.3271], ["As", 0.625, 0.125, 0.3271], ["As", 0.875, 0.375, 0.3271], ["As", 0.625, 0.625, 0.3271], ["As", 0.875, 0.875, 0.3271], ["In", 0.0, 0.0, 0.2804], ["In", 0.25, 0.25, 0.2804], ["In", 0.0, 0.5, 0.2804], ["In", 0.25, 0.75, 0.2804], ["In", 0.5, 0.0, 0.2804], ["In", 0.75, 0.25, 0.2804], ["In", 0.5, 0.5, 0.2804], ["In", 0.75, 0.75, 0.2804], ["As", 0.125, 0.375, 0.2336], ["As", 0.375, 0.125, 0.2336], ["As", 0.125, 0.875, 0.2336], ["As", 0.375, 0.625, 0.2336], ["As", 0.625, 0.375, 0.2336], ["As", 0.875, 0.125, 0.2336], ["As", 0.625, 0.875, 0.2336], ["As", 0.875, 0.625, 0.2336], ["In", 0.0, 0.25, 0.1869], ["In", 0.25, 0.0, 0.1869], ["In", 0.0, 0.75, 0.1869], ["In", 0.25, 0.5, 0.1869], ["In", 0.5, 0.25, 0.1869], ["In", 0.75, 0.0, 0.1869], ["In", 0.5, 0.75, 0.1869], ["In", 0.75, 0.5, 0.1869], ["As", 0.125, 0.125, 0.1402], ["As", 0.375, 0.375, 0.1402], ["As", 0.125, 0.625, 0.1402], ["As", 0.375, 0.875, 0.1402], ["As", 0.625, 0.125, 0.1402], ["As", 0.875, 0.375, 0.1402], ["As", 0.625, 0.625, 0.1402], ["As", 0.875, 0.875, 0.1402], ["In", 0.0043, 0.0009, 0.0909], ["In", 0.2454, 0.2499, 0.0937], ["In", 0.0027, 0.4997, 0.0938], ["In", 0.2475, 0.7548, 0.0906], ["In", 0.4995, 0.996, 0.0919], ["In", 0.748, 0.2547, 0.0911], ["In", 0.504, 0.4963, 0.093], ["In", 0.7466, 0.7537, 0.093], ["As", 0.1103, 0.3633, 0.0457], ["As", 0.3726, 0.1263, 0.0469], ["As", 0.1316, 0.8868, 0.0399], ["As", 0.374, 0.6179, 0.0454], ["As", 0.643, 0.3974, 0.0435], ["As", 0.8752, 0.1278, 0.0427], ["As", 0.6201, 0.868, 0.0413], ["As", 0.8872, 0.6395, 0.0493], ["In", 0.9621, 0.2732, 0.9912], ["In", 0.2646, 0.0141, 0.9899], ["In", 0.9962, 0.756, 0.9936], ["In", 0.27, 0.4565, 0.0066], ["In", 0.5137, 0.2539, 0.0098], ["In", 0.7325, 0.0191, 0.9984], ["In", 0.5254, 0.7074, 0.9964], ["In", 0.7848, 0.5344, 0.9912], ["O", 0.4394, 0.9336, 0.7409], ["O", 0.4321, 0.4433, 0.8898], ["O", 0.4612, 0.5538, 0.5183], ["O", 0.9563, 0.9141, 0.6103], ["O", 0.5363, 0.6624, 0.5888], ["O", 0.6727, 0.4305, 0.7497], ["Y", 0.1664, 0.7312, 0.8302], ["O", 0.1661, 0.1021, 0.7063], ["O", 0.302, 0.0793, 0.8569], ["O", 0.8652, 0.7922, 0.5103], ["O", 0.041, 0.685, 0.7856], ["Ga", 0.0061, 0.9931, 0.8258], ["Ga", 0.6012, 0.6405, 0.8004], ["O", 0.2571, 0.2734, 0.8966], ["O", 0.8813, 0.2593, 0.523], ["Ga", 0.9711, 0.5965, 0.9029], ["Y", 0.3881, 0.4863, 0.8132], ["Ga", 0.1124, 0.584, 0.5763], ["Y", 0.5594, 0.3109, 0.8788], ["Y", 0.3633, 0.9179, 0.8602], ["Y", 0.0249, 0.8075, 0.7299], ["O", 0.7805, 0.0869, 0.5816], ["Ga", 0.7947, 0.3795, 0.545], ["Y", 0.2581, 0.6606, 0.9297], ["O", 0.369, 0.8338, 0.4944], ["Y", 0.7265, 0.2152, 0.6294], ["O", 0.8461, 0.3468, 0.5996], ["Ga", 0.8446, 0.5009, 0.8373], ["O", 0.8347, 0.7195, 0.7457], ["Y", 0.0897, 0.8932, 0.9139], ["Ga", 0.4406, 0.2647, 0.7681], ["O", 0.8346, 0.2214, 0.7562], ["Y", 0.5594, 0.5818, 0.9065], ["O", 0.5079, 0.3176, 0.8158], ["O", 0.5383, 0.9537, 0.867], ["O", 0.6268, 0.3634, 0.6563], ["O", 0.6637, 0.4306, 0.9088], ["Ga", 0.0156, 0.7723, 0.5186], ["O", 0.6056, 0.1281, 0.9837], ["O", 0.2426, 0.4772, 0.9421], ["Y", 0.8008, 0.6364, 0.5478], ["O", 0.9495, 0.9583, 0.6971], ["O", 0.0209, 0.6794, 0.6877], ["O", 0.8702, 0.6461, 0.8658], ["O", 0.1589, 0.464, 0.7071], ["O", 0.6916, 0.4933, 0.5711], ["O", 0.0736, 0.4999, 0.624], ["Y", 0.8206, 0.5289, 0.7426], ["Y", 0.6859, 0.2842, 0.7814], ["O", 0.6711, 0.3259, 0.5182], ["O", 0.0357, 0.8457, 0.8504], ["O", 0.9001, 0.0263, 0.5155], ["O", 0.6348, 0.1005, 0.5047], ["Ga", 0.3539, 0.3621, 0.9268], ["Y", 0.8123, 0.3295, 0.909], ["O", 0.334, 0.705, 0.6832], ["O", 0.0965, 0.8959, 0.5324], ["O", 0.8937, 0.1737, 0.9299], ["O", 0.3767, 0.005, 0.9375], ["Y", 0.1235, 0.4941, 0.7753], ["O", 0.78, 0.8015, 0.6601], ["O", 0.2201, 0.4179, 0.8298], ["O", 0.1487, 0.7792, 0.6195], ["O", 0.3926, 0.196, 0.6796], ["O", 0.3763, 0.3381, 0.4927], ["O", 0.5135, 0.5917, 0.841], ["O", 0.746, 0.5945, 0.8049], ["O", 0.2906, 0.8527, 0.8029], ["O", 0.6755, 0.8949, 0.5956], ["Ga", 0.545, 0.5204, 0.566], ["O", 0.6329, 0.0638, 0.6529], ["Y", 0.803, 0.9715, 0.6413], ["Y", 0.1251, 0.4057, 0.8923], ["O", 0.4343, 0.6712, 0.9441], ["Y", 0.2241, 0.2668, 0.7131], ["Y", 0.0489, 0.3344, 0.5895], ["O", 0.6693, 0.6462, 0.9654], ["O", 0.1118, 0.3042, 0.7698], ["O", 0.8757, 0.4939, 0.52], ["O", 0.6912, 0.5889, 0.6906], ["O", 0.6364, 0.7361, 0.8883], ["O", 0.3911, 0.353, 0.9815], ["Y", 0.59, 0.7801, 0.636], ["Y", 0.9528, 0.7343, 0.6333], ["O", 0.9412, 0.4657, 0.792], ["O", 0.3923, 0.399, 0.7506], ["O", 0.6812, 0.176, 0.8902], ["O", 0.8611, 0.1355, 0.6613], ["Ga", 0.9061, 0.135, 0.5545], ["O", 0.2299, 0.2914, 0.5758], ["O", 0.7884, 0.3533, 0.8361], ["O", 0.8212, 0.6313, 0.612], ["Ga", 0.7343, 0.7323, 0.7056], ["O", 0.7874, 0.8781, 0.8591], ["Y", 0.3531, 0.7446, 0.7489], ["Y", 0.2747, 0.8609, 0.6562], ["Y", 0.2211, 0.1195, 0.5607], ["O", 0.4485, 0.9003, 0.6342], ["O", 0.7159, 0.9577, 0.9376], ["O", 0.0553, 0.2502, 0.8601], ["Y", 0.0388, 0.0952, 0.6582], ["O", 0.5596, 0.2009, 0.7452], ["Ga", 0.0444, 0.1669, 0.9113], ["Y", 0.2999, 0.4363, 0.5453], ["O", 0.1383, 0.7515, 0.959], ["O", 0.2674, 0.6155, 0.7878], ["O", 0.0071, 0.0342, 0.8843], ["O", 0.4603, 0.3958, 0.5745], ["O", 0.0336, 0.1542, 0.5841], ["Ga", 0.3086, 0.1305, 0.9104], ["O", 0.3998, 0.0919, 0.5421], ["O", 0.1085, 0.4645, 0.5387], ["O", 0.6084, 0.7989, 0.7993], ["Y", 0.8192, 0.051, 0.8861], ["Y", 0.7651, 0.4842, 0.639], ["Ga", 0.096, 0.8986, 0.5895], ["Y", 0.5006, 0.7391, 0.5265], ["Y", 0.9514, 0.2691, 0.8025], ["Y", 0.5172, 0.0755, 0.7025], ["O", 0.1208, 0.0663, 0.8008], ["Y", 0.7356, 0.9552, 0.5334], ["O", 0.3172, 0.1787, 0.769], ["O", 0.45, 0.2115, 0.9175], ["O", 0.5565, 0.1978, 0.5944], ["O", 0.2482, 0.8033, 0.8874], ["O", 0.17, 0.0734, 0.9371], ["O", 0.1156, 0.6029, 0.8847], ["O", 0.2057, 0.8594, 0.7209], ["O", 0.9407, 0.9108, 0.781], ["Y", 0.2112, 0.2214, 0.825], ["Y", 0.2571, 0.5641, 0.6567], ["O", 0.5505, 0.9123, 0.5345], ["Y", 0.5297, 0.0168, 0.5934], ["O", 0.8947, 0.454, 0.6876], ["O", 0.1877, 0.0032, 0.6139], ["Y", 0.8493, 0.0423, 0.7477], ["O", 0.071, 0.2926, 0.9434], ["O", 0.3997, 0.4642, 0.6646], ["Y", 0.5345, 0.4886, 0.7124], ["Ga", 0.6382, 0.8506, 0.8531], ["O", 0.2599, 0.575, 0.5873], ["Y", 0.5191, 0.2412, 0.532], ["O", 0.4972, 0.6158, 0.7592], ["O", 0.6785, 0.9935, 0.7424], ["O", 0.9352, 0.8603, 0.9464], ["O", 0.9049, 0.6356, 0.9509], ["Y", 0.7831, 0.7748, 0.9242], ["Y", 0.2441, 0.0069, 0.758], ["Ga", 0.5829, 0.8829, 0.7518], ["O", 0.594, 0.7902, 0.7072], ["O", 0.8832, 0.0938, 0.8208], ["O", 0.6639, 0.6984, 0.5081], ["O", 0.0001, 0.6804, 0.5652], ["Ga", 0.0366, 0.4322, 0.675], ["O", 0.1589, 0.1322, 0.498], ["O", 0.1032, 0.6734, 0.49], ["Y", 0.4628, 0.3144, 0.6362], ["Y", 0.558, 0.0611, 0.9246], ["Y", 0.8816, 0.7608, 0.8128], ["O", 0.8469, 0.3875, 0.9712], ["O", 0.9398, 0.4522, 0.8852], ["O", 0.0807, 0.2894, 0.6582]]}, "definitions": "The barrier for holes is the channel's valence edge less the insulator's, and that for electrons is the insulator's conduction edge less the channel's. By our own rule, the glass's valence edge passes over one filled level for every 20 anions, which in oxides usually puts it 0.2 to 0.7 eV under the highest, and with nitrogen can put it further. Its conduction edge passes over up to as many empty levels that are spread over fewer than ten atoms.", "run_times": ["r²SCAN and HSE06 on the channel's crystal in our DFT code (8 atoms): 52 s on 16 vCPUs (AMD EPYC).", "melt, quench and vibrations of the glass with PET-MAD, 6 runs (100 atoms): 1,458 to 2,044 s each on 4 vCPUs (AMD EPYC).", "r²SCAN relaxation of the glass in our DFT code, 6 runs (100 atoms): 153 to 437 s each on 16 vCPUs (AMD EPYC, Intel Xeon).", "levels of the glass in our DFT code, once with HSE06 and twice with dielectric-dependent PBE0, 6 runs (100 atoms): 248 to 917 s each on 16 vCPUs (AMD EPYC, Intel Xeon).", "melt and quench of the insulator on the channel with PET-MAD, 10 runs (250 atoms): 782 to 4,488 s each on 16 vCPUs (AMD EPYC, Intel Xeon).", "r²SCAN relaxation of the stack in our DFT code, 10 runs (250 atoms): 292 to 782 s each on 16 vCPUs (AMD EPYC, Intel Xeon)."]}